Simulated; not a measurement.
{"formula": "ScTi5In6", "space_group": "Immm", "property": "plasma frequency and Fermi velocity", "method": {"name": "r²SCAN", "program": "The DFT code and BoltzTraP2 26.3.1", "known_error": "In our tests on 28 metals, its plasma frequencies missed the measured ones by 13% in the median and were mostly too high, most of all in the magnets Fe and FeSn, at 1.7 and 2.6 times the measured."}, "notes": ["BoltzTraP2 interpolated the bands from 552 irreducible k-points. The sums over the Fermi surface are at 300 K, without spin–orbit coupling. The plasma frequency is Drude's, unscreened. All electrons are taken to have one mean free path λ, which isn't calculated. Correlations that make electrons heavier are left out.", "These are the figures of the magnetic order that is given, and can change much with that order.", "The remaining notes are on the crystal's structure and ground state.", "r²SCAN can give a metal moments that are too large, or that the real one lacks, and can choose the wrong order."], "caution": "The crystal's structure or ground state is in some doubt; see the notes after the results.", "structure": {"cell": {"a": 4.262, "b": 8.687, "c": 12.806}, "sites": [["Sc", "2a", 0, 0, 0], ["Ti", "2d", 0.5, 0, 0.5], ["Ti", "4i", 0, 0, 0.3328], ["Ti", "4j", 0.5, 0, 0.1711], ["In", "4h", 0, 0.2454, 0.5], ["In", "8l", 0, 0.252, 0.1671]], "relaxed_in": "r²SCAN", "starting_structure": "a calculated one from the Alexandria database"}, "values": {"plasma_frequency_eV": 2.66, "rms_fermi_velocity_1e5_m_per_s": 3.61, "resistivity_times_mean_free_path_1e-16_ohm_m2": 27.9, "lowest_plasma_frequency_eV": 1.9, "highest_plasma_frequency_eV": 3.21, "resistivity_times_mean_free_path_along_best_axis_1e-16_ohm_m2": 19.0, "resistivity_times_mean_free_path_along_worst_axis_1e-16_ohm_m2": 51.3}, "ground_state": {"method": "r²SCAN", "program": "dft", "energy_above_hull_meV_per_atom": 0, "magnetic_order": "antiferromagnetic", "kind_of_order_is_decided_in_this_method": false}, "notes_on_the_results": {"notes": ["The plasma frequency is 3.21 eV along a, 2.69 along c and 1.90 along b, with a root mean square of 2.66. On their own k-mesh, these sums have 0.41 states per eV and atom at the Fermi level.", "The resistivity times λ is 19.0 × 10⁻¹⁶ Ω m² along a, 28.4 along c and 51.3 along b, with a harmonic mean of 27.9.", "The remaining notes are on the crystal's structure and ground state.", "The magnetic order is undecided, since the lowest states are too close to rank with confidence."]}, "run_times": {"this_property": ["r²SCAN single point with band energies, 8 runs (24 atoms, 200 k-points, spin-polarised): from 64 s (bands at 40 k-points) to 3.6 min (bands at 320 k-points) on 16 vCPUs (AMD EPYC), summing to 21 min.", "BoltzTraP2, band interpolation and Boltzmann transport, 4 runs (24 atoms): from 3 s (22 bands, 40 irreducible k-points) to 5 s (24 bands, 552 irreducible k-points) on 4 vCPUs (AMD EPYC), summing to 17 s.", "Together these used 5.6 vCPU-hours."]}}